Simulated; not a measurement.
{"formula": "BaMoO4Cl", "space_group": "C2/m", "property": "relaxed structure and formation energy", "method": {"name": "r²SCAN+rVV10", "program": "dft", "known_error": "On layered crystals in our tests, it missed measured formation enthalpies by 0.08 eV per atom and volumes by 1.9% on average. Its competing phases and elements may have used any of our builds. Put on one zero, their energies agreed within 0.13 meV per atom in nine of ten, but about one magnetic run in fifty ended in another state."}, "notes": ["The hull is built from a list of measured and predicted phases of these elements, in the same method. Most of those were relaxed by a learned potential and then loosely by DFT, which in a few left the potential's cell as it was.", "In our tests the cohesive energies of 22 transition metals missed by 0.4 eV per atom on average, and a compound carries its elements' errors in proportion.", "A label such as O1 counts that element's sites, in the structure's order.", "The formation energy is relative to bcc Ba, bcc Mo, O₂ molecules and Cl₂ molecules.", "Our list of phases has no other structure of this formula, so none was compared.", "The gap in r²SCAN+rVV10 is typically 20 to 30% too narrow, by our tests."], "caution": "Some of these results are doubtful; see the notes after them.", "structure": {"cell": {"a": 13.355, "b": 6.149, "c": 7.018, "beta": 113.51}, "sites": [["Ba", "4i", 0.1703, 0, 0.2467], ["Mo", "4i", 0.154, 0, 0.7347], ["O", "4i", -0.0434, 0, 0.1853], ["O", "4i", 0.2705, 0, 0.9675], ["O", "8j", 0.1589, 0.2267, 0.5821], ["Cl", "4i", 0.4716, 0, 0.8441]], "relaxed_in": "r²SCAN+rVV10", "before_relaxation": {"source": "a calculated one from the Alexandria database", "space_group": "C2/m", "cell": {"a": 12.977, "b": 7.253, "c": 7.667, "beta": 100.55}, "sites": [["Ba", "4i", 0.2122, 0, 0.3188], ["Mo", "4i", 0.1307, 0, 0.7462], ["O", "4i", 0.0075, 0, 0.2627], ["O", "4i", 0.1974, 0, 0.9716], ["O", "8j", 0.1708, 0.1964, 0.6283], ["Cl", "4i", 0.4944, 0, 0.8687]]}}, "values": {"formation_energy_eV_per_atom": -2.322, "energy_above_hull_meV_per_atom": 128, "cohesive_energy_eV_per_atom": 5.31, "band_gap_eV": 2.68, "gap_is_direct": false, "least_direct_gap_eV": 2.78, "density_g_per_cm3": 4.18, "volume_Å3_per_atom": 18.88, "magnetic_order": "none", "dimensions_of_bonding": 3, "is_polar": false, "nearest_neighbours_Å": {"Mo–O": 1.75, "Cl–Cl": 2.01, "Ba–O": 2.7}, "neighbours": {"Ba": "7 O at 2.70 to 2.82 Å, 2 Mo at 3.51 and 3.52 Å and 2 Cl at 3.53 Å [2 more O at 3.64 Å]", "Mo": "4 O (1 at 1.75 and 3 at 1.78 Å) [MoO₄ tetrahedron, angles 104 to 115°]", "O1": "1 Mo at 1.78 Å and 2 Ba at 2.71 and 2.82 Å", "O2": "1 Mo at 1.75 Å and 1 Ba at 2.78 Å", "O3": "1 Mo at 1.78 Å and 2 Ba at 2.70 and 2.79 Å", "Cl": "1 Cl at 2.01 Å and 2 Ba at 3.53 Å"}, "lowest_mixture_of_other_formulas": [{"formula": "BaMo3O10", "space_group": "P2_1/c", "share_of_atoms": 0.5, "formation_energy_eV_per_atom": -2.395, "structure_is_from": "the Materials Project"}, {"formula": "BaCl2", "space_group": "Pnma", "share_of_atoms": 0.214, "formation_energy_eV_per_atom": -3.03, "structure_is_from": "the Materials Project"}, {"formula": "BaMoO4", "space_group": "I4_1/a", "share_of_atoms": 0.214, "formation_energy_eV_per_atom": -2.791, "structure_is_from": "the Materials Project"}, {"formula": "O2", "space_group": "C2/m", "share_of_atoms": 0.071, "formation_energy_eV_per_atom": -0.068, "structure_is_from": "the Materials Project"}], "energy_above_that_mixture_meV_per_atom": 128}, "notes_on_the_results": {"notes": ["DFT reaches this structure both by itself and after a learned potential has taken the relaxation's first steps. No distortion of lower symmetry was looked for, except any that an order of spins or orbitals brings, so the crystal may be unstable against one.", "The crystal's relaxation moved far from the starting structure.", "Through its 7 O and 2 Cl, Ba shares edges with 3 Ba and 2 Mo, and corners with 2 Ba and 3 Mo. Through its 4 O, Mo shares edges with 2 Ba, and corners with 3 Ba.", "No moments survive from a start with parallel spins.", "The band gap is indirect, from the zone-boundary point k = (1, 0, 0) to a point near k = (0.08, 0.39, −0.51). The least direct gap lies at the zone-boundary point k = (1, 0, 0). Here k is in the reciprocal axes of the conventional cell."]}, "run_times": {"relaxation_and_ground_state": ["The learned potential PET-MAD, first guess at the structure, which DFT may not use (14 atoms): 21 s on 4 vCPUs (AMD EPYC).", "r²SCAN+rVV10 single point (14 atoms, 36 k-points, spin-polarised): 23 s on 4 vCPUs (Intel Xeon).", "r²SCAN+rVV10 single point, 2 runs (14 atoms): 7 s (36 k-points, spin-polarised) and 14 s (180 k-points) on 16 vCPUs (Intel Xeon).", "r²SCAN+rVV10 relaxation, 4 runs (14 atoms): from 5 s (36 k-points, 2 steps) to 16 s (36 k-points, 13 steps) on 16 vCPUs (Intel Xeon), summing to 40 s.", "r²SCAN+rVV10 single point with band energies, 2 runs (14 atoms, 36 k-points): 6 s (bands at 90 k-points) and 7 s (bands at 48 k-points) on 16 vCPUs.", "Together these used 23 vCPU-minutes."]}}